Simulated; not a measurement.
{"material": "Ho on Cd₂SeTe(110)", "family": "semiconductors under one contact", "design": {"semiconductor": "Cd2SeTe", "face": "(110)", "contact": "Ho"}, "name": "Ho on Cd₂SeTe(110)", "semiconductor": "Cd2SeTe", "semiconductor_face": "(110)", "contact": "Ho", "contact_structure": "hcp", "contact_space_group": "P6_3/mmc", "spin": "none, so any magnetic order is left out", "terminating_element": null, "segregated_element": null, "method": "Periodic cells of alternating semiconductor and contact, each with two interfaces and its own orientation of the contact, which takes the strain. The learned potential PET-MAD chose each cell's endings and arrangement. Our DFT code then relaxed all but the semiconductor's middle in r²SCAN (PAW, 480 eV). A barrier joins r²SCAN's Fermi level to the bulk's HSE06 band edges through the electrostatic potential in that middle, with spin–orbit coupling in the valence edge. It and the interface energy are means of the cell's two interfaces. The interface energy is against the bulk semiconductor and the strained contact, whose strain energy is the learned potential's, at the chemical potentials given, which are in the middle of any range that is left free, and against the pure element for any added atoms. That with no reservoir has each cell at the potentials that favour it least, of those that the two crystals allow with the difference between the two mixed elements held as given. A relaxation has settled once its forces are under 0.12 eV/Å and the next step promises under 0.03 eV, or once they are under 0.35 eV/Å and two steps have gained under 0.03 eV.", "check_against_measurements": {"summary": "The calculated electron barriers were compared with 84 published values, for cleanly laid metals and a few silicides on 16 semiconductors, and their difference between two semiconductors under one contact was 0.42 eV off (root mean square), or 0.38 eV without two partly finished cases. Diamond, SiC, GaN and ZnO were then set aside, as their barriers had been 0.6 to 1.2 eV off in separate checks of changing the contact, and on the other eleven it was 0.30 eV off, against 0.58 eV for predicting none, with barriers that were 0.16 eV too low on average, and nearly 0.4 eV on ZnS, ZnTe and CdTe. The difference between two contacts on one III–V crystal was worse than predicting none, and so was that between two nitrides or other such compounds on Si or Ge. On Ge, counting a later comparison, six of the seven contacts that were calculated under 0.35 eV measure 0.49 to 0.60. The ordered alloys, InAs, GaSb, AlSb, AlP, BP, BAs, BeTe, CdSe, the polar faces of CdS, compound contacts on any of these but Si and Ge, hole barriers, interface energies and the effect of changing the face are unchecked.", "properties": {"electron barrier": {"bar": "missed, with an error in a change of 0.42 eV, against a bar of 0.40 and 1.50 for predicting no change, once two partly finished cases are counted", "least_change_taken_as_resolved": "0.45 eV"}}, "failed": {"a barrier's change between two contacts on one III–V crystal": "an error in a change of 0.22 eV, against a bar of 0.40 and 0.17 for predicting no change", "a barrier's change between two nitrides or other such compounds on Si or Ge": "an error in a change of 0.36 eV, against a bar of 0.40 and 0.26 for predicting no change"}}, "known_limit": "Where our DFT code holds a lanthanide's 4f shell in the core, it uses pslibrary's PAW files with an added f projector. That projector was set by agreement with VASP, so a repeat in VASP isn't wholly independent.", "notes": ["the 4f electrons of Ho are held in the core, as for a trivalent atom", "every interface is clean and at 0 K; the search lets the outer 3 to 4 Å of each crystal mix, which for a reactive metal can take up most or all of the contact, as that may be only 11 Å thick", "the search is short and can miss the lowest arrangement, and the barriers have no image lowering or band bending", "the k-mesh is shifted to leave out the zone's centre, so states at a band's very edge aren't sampled; a negative barrier means that the Fermi level lies in the band, and its size is rough", "VASP supplied the band edges' small steps from the k-mesh to the true extrema, and the spin–orbit shift", "the learned potential was given Y in place of Ho", "the two mixed elements' chemical potentials differ as the energies of formation of CdSe and CdTe do, or as nearly as the contact allows", "Cd₂SeTe is an ordered crystal, which stands for the alloy with equal parts", "a parent compound's calculated gap is 0.2 to 0.4 eV too narrow, so this crystal's is probably narrower than the real alloy's"], "caution": "Some of these results are doubtful; see the notes after them.", "electron_barrier_eV": -0.27, "hole_barrier_eV": 1.36, "hse06_band_gap_eV": 1.1, "interface_energy_J_per_m2": -3.32, "interface_energy_with_no_reservoir_J_per_m2": -2.7, "values_are": "means over the cells", "cells_without_a_result": 0, "barrier_standard_error_eV": 0.45, "barrier_standard_error_is": "from the difference between a cell's two interfaces", "chemical_potentials_against_the_elements_eV": {"Cd": -0.55, "Se": -0.95, "Te": -0.55, "Ho": 0.0}, "cells": [{"contact_face": "(10-10)", "contact_strains_percent": [1.7, -6.9], "area_angstrom2": 56.9, "formula": "Cd20Ho29Se16Te12", "electron_barrier_eV": -0.27, "hole_barrier_eV": 1.36, "interface_energy_J_per_m2": -3.32, "rough_electron_barriers_at_the_semiconductors_upper_and_lower_faces_from_the_field_in_its_middle_eV": [-0.71, 0.18], "depth_of_the_deepest_atom_whose_bonding_differs_from_the_bulks_angstrom": 4.7, "k_mesh": [4, 4, 1], "largest_force_eV_per_angstrom": 0.068, "relaxation_settled": true, "thickest_mixed_layer_angstrom": 5.9, "contact_atoms": 29, "contact_atoms_over_3.6_angstrom_from_the_semiconductors": 7, "structure_from_the_learned_potential": {"lattice_angstrom": [[0.0, 6.324, 0.0], [-9.002, 0.0, 0.0], [2.047, -1.849, 40.772]], "species": ["Ho", "Ho", "Ho", "Te", "Te", "Ho", "Ho", "Se", "Se", "Ho", "Se", "Se", "Ho", "Ho", "Cd", "Cd", "Cd", "Cd", "Te", "Te", "Se", "Cd", "Se", "Cd", "Cd", "Te", "Cd", "Te", "Se", "Cd", "Se", "Cd", "Cd", "Te", "Cd", "Te", "Se", "Cd", "Se", "Cd", "Cd", "Te", "Cd", "Te", "Se", "Cd", "Se", "Cd", "Te", "Cd", "Cd", "Te", "Ho", "Ho", "Ho", "Se", "Se", "Se", "Ho", "Ho", "Se", "Ho", "Ho", "Ho", "Ho", "Ho", "Ho", "Ho", "Ho", "Ho", "Ho", "Ho", "Ho", "Ho", "Ho", "Ho", "Ho"], "cartesian_positions_angstrom": [[-10.03, 2.297, -18.012], [-1.64, 5.55, -16.452], [-4.455, 3.352, -16.323], [-4.476, 0.293, -15.4], [-7.748, 4.185, -16.754], [-0.911, 2.34, -14.409], [-7.16, 5.695, -14.036], [-0.927, 5.199, -13.671], [-5.295, 3.532, -13.657], [-3.577, 5.546, -12.653], [-7.924, 1.78, -12.564], [-2.653, 1.874, -12.323], [-0.681, 0.574, -10.616], [-5.178, 2.479, -10.986], [-6.18, 5.856, -10.88], [-1.828, 3.878, -10.393], [-8.105, 3.991, -10.206], [-3.893, 5.441, -9.326], [-2.846, 1.728, -8.735], [-7.286, 1.508, -8.893], [-4.607, 4.779, -6.786], [-6.927, 3.414, -6.603], [-0.072, 4.924, -6.869], [-2.233, 3.479, -6.519], [-4.501, 6.213, -4.5], [-6.751, 1.58, -4.5], [0.0, 6.213, -4.5], [-2.25, 1.58, -4.5], [-4.501, 4.744, -2.25], [-6.751, 3.273, -2.25], [0.0, 4.744, -2.25], [-2.25, 3.273, -2.25], [-4.501, 6.213, 0.0], [-6.751, 1.58, 0.0], [0.0, 6.213, 0.0], [-2.25, 1.58, 0.0], [-4.501, 4.744, 2.25], [-6.751, 3.273, 2.25], [0.0, 4.744, 2.25], [-2.25, 3.273, 2.25], [-4.501, 6.213, 4.5], [-6.751, 1.58, 4.5], [0.0, 6.213, 4.5], [-2.25, 1.58, 4.5], [-4.509, 5.03, 6.991], [-6.583, 3.413, 6.577], [0.004, 4.594, 6.62], [-2.463, 3.399, 6.594], [-1.354, 1.524, 8.523], [-7.961, 6.128, 8.742], [-2.132, 5.202, 9.604], [-5.663, 2.296, 9.519], [0.548, 3.394, 10.084], [-5.294, 5.403, 10.117], [-2.872, 2.482, 10.882], [-3.879, 0.346, 12.3], [-7.246, 4.913, 12.347], [-0.322, 1.946, 12.492], [-1.326, 5.234, 12.604], [-6.133, 2.122, 12.628], [-3.692, 3.584, 13.501], [-5.282, 5.569, 14.649], [-2.385, 1.443, 14.672], [0.712, 3.506, 14.864], [-5.389, 2.397, 16.056], [-2.189, 4.652, 16.075], [0.678, 0.372, 15.615], [-0.8, 2.31, 17.799], [-3.777, 0.355, 17.975], [-1.111, 2.287, 21.19], [-6.922, 4.661, 17.806], [-6.958, 1.36, 19.205], [-3.886, 3.575, 19.154], [-0.797, 5.487, 19.648], [-4.44, 7.362, 21.435], [-2.878, -1.691, 22.415], [2.376, 4.078, 21.309]]}, "structure_relaxed_in_r2scan": {"lattice_angstrom": [[0.0, 6.324, 0.0], [-9.002, 0.0, 0.0], [2.395, -1.969, 40.447]], "species": ["Ho", "Ho", "Ho", "Te", "Te", "Ho", "Ho", "Se", "Se", "Ho", "Se", "Se", "Ho", "Ho", "Cd", "Cd", "Cd", "Cd", "Te", "Te", "Se", "Cd", "Se", "Cd", "Cd", "Te", "Cd", "Te", "Se", "Cd", "Se", "Cd", "Cd", "Te", "Cd", "Te", "Se", "Cd", "Se", "Cd", "Cd", "Te", "Cd", "Te", "Se", "Cd", "Se", "Cd", "Te", "Cd", "Cd", "Te", "Ho", "Ho", "Ho", "Se", "Se", "Se", "Ho", "Ho", "Se", "Ho", "Ho", "Ho", "Ho", "Ho", "Ho", "Ho", "Ho", "Ho", "Ho", "Ho", "Ho", "Ho", "Ho", "Ho", "Ho"], "cartesian_positions_angstrom": [[-10.198, 2.522, -18.01], [-1.791, 5.688, -16.413], [-4.399, 3.326, -16.267], [-4.5, 0.368, -15.289], [-7.837, 4.292, -16.654], [-0.87, 2.538, -14.443], [-7.138, 5.683, -13.913], [-0.906, 5.313, -13.639], [-5.182, 3.672, -13.572], [-3.508, 5.606, -12.588], [-7.817, 1.892, -12.767], [-2.537, 1.916, -12.327], [-0.461, 0.618, -10.783], [-5.036, 2.459, -10.995], [-6.168, 5.864, -11.015], [-1.816, 3.963, -10.337], [-8.084, 3.952, -10.474], [-4.059, 5.345, -9.309], [-2.714, 1.6, -8.824], [-7.175, 1.571, -8.98], [-4.574, 4.71, -6.728], [-6.933, 3.401, -6.648], [-0.075, 4.904, -6.835], [-2.213, 3.4, -6.607], [-4.501, 6.213, -4.5], [-6.751, 1.58, -4.5], [0.0, 6.213, -4.5], [-2.25, 1.58, -4.5], [-4.501, 4.744, -2.25], [-6.751, 3.273, -2.25], [0.0, 4.744, -2.25], [-2.25, 3.273, -2.25], [-4.501, 6.213, 0.0], [-6.751, 1.58, 0.0], [0.0, 6.213, 0.0], [-2.25, 1.58, 0.0], [-4.501, 4.744, 2.25], [-6.751, 3.273, 2.25], [0.0, 4.744, 2.25], [-2.25, 3.273, 2.25], [-4.501, 6.213, 4.5], [-6.751, 1.58, 4.5], [0.0, 6.213, 4.5], [-2.25, 1.58, 4.5], [-4.527, 5.002, 6.94], [-6.626, 3.465, 6.559], [-0.005, 4.637, 6.62], [-2.421, 3.4, 6.655], [-1.397, 1.513, 8.628], [-8.062, 6.023, 8.903], [-2.038, 5.087, 9.615], [-5.638, 2.298, 9.602], [0.562, 3.284, 10.239], [-5.224, 5.445, 10.053], [-2.857, 2.541, 10.99], [-3.891, 0.33, 12.302], [-7.204, 4.894, 12.358], [-0.302, 1.867, 12.623], [-1.246, 5.355, 12.584], [-6.107, 2.108, 12.732], [-3.623, 3.596, 13.545], [-5.303, 5.537, 14.681], [-2.451, 1.416, 14.759], [0.724, 3.513, 14.902], [-5.421, 2.401, 16.097], [-2.131, 4.658, 16.051], [0.651, 0.378, 15.57], [-0.863, 2.249, 17.772], [-3.871, 0.271, 17.864], [-0.882, 2.486, 21.008], [-6.999, 4.712, 17.823], [-6.958, 1.401, 19.101], [-3.788, 3.524, 19.021], [-0.918, 5.572, 19.605], [-4.183, 7.331, 21.229], [-3.145, -1.971, 22.375], [2.496, 4.049, 21.152]]}}], "notes_on_the_results": {"notes": ["in cell 1 the two interfaces together are rich in the semiconductor's anions, as the search could choose among a face's endings and add atoms; a real contact with fewer to draw on could have another barrier", "at electron barriers under 0.14 eV the Fermi level is inside r²SCAN's own conduction band, whose electrons may hold the barrier up", "in its cell the two crystals have mixed, so the interface isn't abrupt: the barrier there is that of the mixed layer found, and not of the contact's own crystal and face, and the interface energy includes the heat of that reaction, as far as this thin cell and short search let it go", "the search could add or remove atoms at the chemical potentials given, as if from a reservoir, and the interface energy includes what that gained; had the two crystals been their only source, with pure elements left over or the alloy's proportions shifted, the same cells would give −2.70 J/m², or less if those elements reacted in turn"]}, "run_times": ["structure search with the learned potential PET-MAD, 4 runs (77 to 144 atoms): 454 to 1,312 s each on 16 vCPUs (AMD EPYC).", "r²SCAN relaxation in our DFT code (77 atoms): 128 s on 16 vCPUs (Intel Xeon).", "r²SCAN single point in our DFT code (77 atoms): 493 s on 16 vCPUs (AMD EPYC)."]}